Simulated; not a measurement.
{"formula": "Ga2Se2S", "space_group": "Cc", "property": "elastic stiffness", "method": {"name": "r²SCAN, from the stresses under strains of about 1% with the atoms relaxed, at 0 K", "program": "dft", "known_error": "In our tests of r²SCAN on semiconductors and insulators without moments, the bulk modulus was typically 6% from the measured one (167 crystals), and the shear modulus 4%, mostly too high (57)."}, "notes": ["The constants are the independent ones, in Voigt's notation, with x along a and y in the plane of a and b.", "The first three moduli are a polycrystal's, as Hill's means of Reuss's and Voigt's bounds, and they give the sound speeds and the Debye temperature. The hydrostatic bulk modulus is a single crystal's, in the limit of zero pressure. The minimum conductivity is Cahill's estimate of what vibrations alone would carry in the same solid fully disordered, at high temperature, and isn't the crystal's.", "An elastically stable crystal can still have unstable vibrations.", "The remaining notes are on the crystal's structure and ground state.", "The gap in r²SCAN is typically 20 to 30% too narrow, by our tests."], "values": {"bulk_modulus_GPa": 34.0, "shear_modulus_GPa": 22.5, "young_modulus_GPa": 55.2, "poisson_ratio": 0.23, "elastically_stable": true, "elastic_constants_GPa": {"C11": 55.6, "C12": 15.0, "C13": 19.3, "C22": 48.0, "C23": 25.8, "C33": 101, "C44": 25.1, "C55": 24.0, "C66": 18.4, "C15": -2.1, "C25": -1.0, "C35": -2.3, "C46": -0.9}, "density_g_per_cm3": 4.49, "hydrostatic_bulk_modulus_GPa": 31.9, "bulk_modulus_bounds_GPa": [31.9, 36.1], "shear_modulus_bounds_GPa": [21.8, 23.1], "universal_anisotropy_index": 0.45, "bulk_over_shear_modulus": 1.51, "young_moduli_along_x_y_z_GPa": [49.4, 39.5, 84.8], "linear_compressibilities_along_x_y_z_per_TPa": [12.8, 14.9, 3.7], "longitudinal_sound_speed_km_per_s": 3.77, "transverse_sound_speed_km_per_s": 2.24, "mean_sound_speed_km_per_s": 2.48, "debye_temperature_K": 254, "minimum_lattice_thermal_conductivity_W_per_m_K": 0.55}, "structure": {"cell": {"a": 11.568, "b": 6.802, "c": 7.22, "beta": 120.88}, "sites": [["Ga", "4a", 0, 0.061, 0], ["Ga", "4a", 0.1659, 0.4024, 0.4962], ["Se", "4a", 0.0278, 0.4108, 0.1043], ["Se", "4a", 0.209, 0.0944, 0.6601], ["S", "4a", 0.3668, 0.4253, 0.1241]], "relaxed_in": "r²SCAN", "starting_structure": "a calculated one from the Open Quantum Materials Database"}, "ground_state": {"method": "r²SCAN", "program": "dft", "energy_above_hull_meV_per_atom": 8, "magnetic_order": "none"}, "run_times": {"this_property": ["r²SCAN relaxation in a fixed cell for the elastic constants, 9 runs (10 atoms, 84 k-points): from 15 s (4 steps) to 35 s (6 steps) on 16 vCPUs (AMD EPYC), summing to 3.9 min."]}}